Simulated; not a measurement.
{"formula": "C6H8Cl2CuN2", "space_group": "C2/m", "property": "surface energy and band edges", "of": {"face": "(2 0 -1)", "termination": "Cl, with 2 H at 1.88 Å beneath it as cut"}, "method": {"name": "r²SCAN+rVV10 on a slab, with HSE06 for the band edges that are marked so", "program": "dft", "known_error": "Magnets with a gap are untested, and on ten faces of other crystals ionisation energies were on average 0.8 eV too low in r²SCAN and 0.4 eV off in HSE06, and up to 1.7 and 1.1 too low."}, "notes": ["The slab was started in the crystal's magnetic order, and no other was tried at the face.", "The band edges are the crystal's own, and leave out the face's states in the gap.", "Layers, chains or molecules can stay where the learned potential left them, with forces under the limit, so the outer atoms' moves are unsure.", "The moments are sizes, for each element's outermost atoms, however deep those lie. Each is within a sphere whose radius is about 0.4 of its atom's shortest bond, so a change in that bond at the face changes the value by that alone.", "The cut isn't flat, but goes round some atoms.", "The cut breaks no bond between nearest neighbours.", "The slab's atoms weren't shaken in DFT, so any distortion that orders the orbitals at the face may have been missed. In our tests with a U on six faces whose ions have a choice of orbitals, shaking lowered two surface energies, by 12 and 23%.", "The slab is bare and stoichiometric. A learned potential (PET-OMat) chose its cut and starting positions, from which r²SCAN+rVV10 relaxed it, with its middle held. A reconstruction may have been missed.", "The remaining notes are on the crystal's structure and ground state.", "r²SCAN binds monovalent Cu in halides too weakly against divalent Cu and the metal, by 0.3 to 0.5 eV for each Cu atom in our tests against measurement. So it makes the real CuCl, CuBr and CuI unstable, and halides with less Cu too stable.", "Without a U, the gap in r²SCAN+rVV10 of a compound with moments on an open d shell can be several times too narrow.", "r²SCAN+rVV10 can choose the wrong magnetic order, or give one to a crystal that really has none."], "caution": "Some of these results are doubtful; see the notes after them.", "structure": {"cell": {"a": 12.538, "b": 6.845, "c": 9.427, "beta": 105.69}, "sites": [["N", "8j", 0.0409, 0.2014, 0.3242], ["H", "8j", 0.0647, 0.3584, 0.919], ["H", "8j", 0.1199, 0.1441, 1.0138], ["H", "8j", 0.1662, 0.1813, 0.5196], ["H", "8j", 0.1804, 0.2439, 0.8814], ["Cu", "4i", 0.4574, 0, 0.6646], ["C", "8j", 0.027, 0.1031, 0.7875], ["C", "8j", 0.1019, 0.2178, 0.9077], ["C", "8j", 0.1108, 0.1007, 0.4312], ["Cl", "4i", 0.3134, 0, 0.7646], ["Cl", "4i", 0.3688, 0, 0.3742]], "relaxed_in": "r²SCAN+rVV10", "starting_structure": "a measured one from the Crystallography Open Database", "slab": {"atoms": 228, "thickness_A": 17.4, "surface_cell": {"a": 10.39, "b": 13.69, "gamma": 109.2}}}, "values": {"surface_energy_J_per_m2": 0.2, "ionisation_energy_eV": 7.06, "electron_affinity_eV": 5.61, "ionisation_energy_hse06_eV": 8.08, "electron_affinity_hse06_eV": 4.78, "gap_at_face_eV": 1.07, "filled_surface_states_above_valence_top_eV": 0.38, "tensile_surface_stress_averaged_over_directions_N_per_m": 0.1, "outer_atoms_move_out_from_slab_middle_A": {"Cl": -0.03}, "moment_within_spheres_of_topmost_atoms_μB": {"Cu": 0.58}, "their_moment_within_spheres_in_the_crystal_μB": {"Cu": 0.59}}, "ground_state": {"method": "r²SCAN+rVV10", "program": "dft", "energy_above_hull_meV_per_atom": 241, "magnetic_order": "antiferromagnetic"}, "notes_on_the_results": {"notes": ["Hydrogen atoms well under the face turn as it relaxes, so a thicker slab may have a lower surface energy, and a thinner slab gives 0.2 J/m²."]}, "run_times": {"this_property": ["The learned potential PET-OMat, first guess at the structure, which DFT may not use (76 atoms): 18 s on 4 vCPUs (AMD EPYC).", "The learned potential PET-OMat, screening and relaxations of candidate slabs, 6 runs: from 9 s (at most 96 atoms) to 9.8 min (at most 200 atoms, 1 face) on 16 vCPUs, summing to 29 min.", "r²SCAN+rVV10 relaxation in a fixed cell, 6 runs (spin-polarised, cell with vacuum): from 4.3 min (228 atoms, 4 k-points, 8 steps) to 8.9 min (228 atoms, 4 k-points, 18 steps) on 16 vCPUs (Intel Xeon), summing to 40 min.", "r²SCAN+rVV10 single point, 12 runs (spin-polarised): from 22 s (76 atoms, 18 k-points) to 2.7 min (228 atoms, 6 k-points, cell with vacuum) on 16 vCPUs (Intel Xeon), summing to 15 min.", "r²SCAN+rVV10 single point with band energies, 4 runs (spin-polarised): from 21 s (76 atoms, 12 k-points, bands at 1 k-point) to 8.8 min (228 atoms, 6 k-points, bands at 14 k-points, cell with vacuum) on 16 vCPUs (Intel Xeon), summing to 20 min.", "HSE06 single point with band energies (76 atoms, 12 k-points, bands at 3 k-points, spin-polarised): 76 s on 32 vCPUs (Intel Xeon).", "HSE06 single point, 3 runs (152 atoms, 2 k-points, spin-polarised, cell with vacuum): 2.1 to 5.5 min each on 16 vCPUs (Intel Xeon), summing to 13 min.", "Together these used 32 vCPU-hours.", "These runs were for 3 cuts of its faces together."]}}